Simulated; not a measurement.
{"step": "Ir(acac)3* + H* → Ir(acac)2* + Hacac*", "abbreviations": {"Hacac": "acetylacetone (enol), C5H8O2", "acac": "acetylacetonate, C5H7O2"}, "face": "Ir(100)", "about": "Part of a network of reactions for the thermal atomic layer deposition of Ir on itself. The slab was cut from the crystal at rev-vdW-DF2's lattice (a = 3.859 Å), and is 7.7 Å thick, with its lowest 60% of atoms held. In rev-vdW-DF2 its surface energy is 22% above that of the lowest face that was tried, (111). In rev-vdW-DF2's tests of this slab with Cl, CO and an adatom, a finer k-mesh than the energies' moved an energy of adsorption by up to 0.009 eV (0.5%), a wider cell (where the site was the same) by 0.02 eV (0.9%), and more held layers by 0.06 eV (3.3%), where the percentages are of those energies' mean size. This face is as it was cut. A real clean Ir(100) takes on a denser, nearly hexagonal top layer, which many adsorbates undo, and which wasn't calculated.", "method": "Plane-wave PAW DFT in our DFT code. rev-vdW-DF2 made the structures and vibrations, from starts that learned potentials proposed, and r²SCAN+rVV10, optB88-vdW and RPBE are single points on those structures. optB88-vdW is close kin to rev-vdW-DF2, so their agreement shows little, and RPBE has no dispersion, so it binds large fragments too weakly. A star marks what is adsorbed. Each fragment is alone in its cell on a clean face, where a film that grows is crowded and rough. Energies are electronic, with no zero-point energy unless they say so. The slab is Ir125, with its lowest 75 atoms held, in a cell of 1.86 nm² by 30 Å, with a dipole correction. Its k-mesh is 2×2 shifted for structures and 3×3 shifted for energies, which are extrapolated from a Gaussian smearing of 0.2 eV. Each energy had a search for lower electronic states. rev-vdW-DF2's also tested for a magnet, and the other methods have spin only where it found one. Wavenumbers are with the slab held still, so by the reduced mass the stretch of a bond to one of its atoms is too low, by up to about half where that atom is much the lighter. Reactants and products are each at their lowest found, and apart, from runs that aren't among those timed here. For a metal complex that any cycle doses, a whole silane, H2, O2, O3 and N2O, that is only among the forms in which it lands from the gas. Atoms count as bonded within 1.22 times the sum of their covalent radii plus 0.1 Å, and hollows of different stacking aren't told apart.", "search": "The learned potential PET-MAD began 32 scans, and refined the lowest, which it also tried at 24 other places. Another learned potential climbed from 32 copies of the lowest tops. DFT tried 2 of the lowest paths, and a lower one may exist. Moves between sites and conformers are taken to be faster than the step. One calculator jumped between all these structures, which is the likely cause of any warning on its trajectory's energy.", "known_errors": ["Against 15 barriers of small molecules on Ru, Rh, Ir and NiAl, derived from measurements (three are those of functionals that match molecular beams, one of them RPBE), the mean absolute error was 0.41 eV (46% of the mean size) in rev-vdW-DF2, 0.50 (55%) in r²SCAN+rVV10, 0.35 (39%) in optB88-vdW and 0.16 (18%) in RPBE. On average rev-vdW-DF2 put the 7 from the gas 0.56 eV (77%) too low, the 5 splittings on the surface 0.29 eV (31%) too low and the 3 recombinations 0.28 eV (22%) too high. In rev-vdW-DF2, 29 differences between them of over 0.2 eV (0.87 on average) were 58% off, and 86% had the right sign. So rev-vdW-DF2 missed our pass mark (0.2 eV and 25%, with differences under 50% off and 85% right in sign). RPBE met it. Trends between faces are barely tested. No measured case had a halogen, a precursor or a large ligand, or was on Mo or a silicide.", "In all 26 whole reactions that were checked against tabulated enthalpies (of metal halides, carbonyls and RuO₄), all four methods put the way from the gaseous precursor to the film too far uphill, by a mean 1.6 to 1.9 eV a molecule (47% to 57% of the mean size). Their spread doesn't show this error, and how it's shared among the steps is unknown.", "A random 162 steps were searched again on PET-MAD alone, about three times as hard and from another seed. In rev-vdW-DF2 its top was over 0.1 eV lower (about 14% of a typical barrier) in 24, and that much higher in 11. Only 10 of the lower ones were converged saddles that lead to the products, and those were at most 0.5 eV lower.", "As a test of the program alone, VASP made r²SCAN+rVV10 single points on the same structures for 1099 steps of smaller fragments without spin. Its barriers differed from our DFT code's by a mean 0.004 eV (0.6% of their mean size), and by at most 0.03."], "outcome": "On the lowest proposed path DFT couldn't converge this step's saddle, so the barrier is only an estimate, which may be too high or too low. The top is no stationary point: DFT relaxed it with its reacting coordinates held where PET-MAD's path was highest, and with springs on any other bond within the adsorbate that was about to part. ", "reaction_energy_eV": {"rev-vdW-DF2": -2.2, "r²SCAN+rVV10": -2.37, "optB88-vdW": -1.93, "RPBE": -1.19, "range": "1.18 eV, 61% of their mean size (0.44 eV without RPBE)", "signs": "agree"}, "in_rev-vdW-DF2": {"apart": {"Ir(acac)3*": "C to 1 Ir (×4); O to 1 Ir (×2)", "H*": "H to 2 Ir", "Ir(acac)2*": "Ir to 4 Ir; C to 1 Ir (×4); O to 1 Ir; O to 2 Ir", "Hacac*": "C to 1 Ir (×2); O to 1 Ir (×2); C to 2 Ir"}, "at_the_top": {"bonds_to_the_slab_Å": {"C20–Ir(s)": [2.11], "C22–Ir(s)": [2.21], "C34–Ir(s)": [2.19], "O35–Ir(s)": [2.05], "C36–Ir(s)": [2.21], "C38–Ir(s)": [2.15]}, "own_bonds_Å": {"C2–C6": 1.5, "Ir1–O7": 1.98, "C6–O7": 1.29, "C6–C8": 1.4, "C8–C10": 1.4, "C10–C11": 1.5, "Ir1–O15": 1.95, "C10–O15": 1.29, "C16–C20": 1.52, "Ir1–O21": 2.01, "C20–O21": 1.41, "C20–C22": 1.52, "C22–C24": 1.46, "C24–C25": 1.5, "Ir1–O29": 2.01, "C24–O29": 1.27, "C30–C34": 1.51, "C34–O35": 1.36, "C34–C36": 1.45, "C36–C38": 1.5, "C38–C39": 1.52, "C38–O43": 1.38}, "bader_charge_e": -0.51, "bader_charges_e": {"Ir1": 1.11, "C2": 0.03, "C6": 0.71, "O7": -1.06, "C8": -0.04, "C10": 0.7, "C11": 0.03, "O15": -1.04, "C16": 0.02, "C20": 0.41, "O21": -0.97, "C22": -0.12, "C24": 0.78, "C25": 0.01, "O29": -1.06, "C30": 0.02, "C34": 0.51, "O35": -0.99, "C36": -0.1, "C38": 0.47, "C39": 0.01, "O43": -1.05}, "work_function_eV": {"clean": 5.81, "with_it": 4.37}, "d_band_centre_of_the_bonded_atoms_when_clean_eV": -2.03, "moment_of_the_cell_μB": 0.88, "largest_move_of_a_slab_atom_Å": 0.17, "wavenumbers_cm-1": "62i 31 39 54 61 70 73 81 86 94 107 113 123 129 146 159 171 181 186 189 194 209 210 219 233 236 251 255 259 267 274 289 299 304 322 335 352 367 423 434 439 462 473 476 498 516 522 554 570 605 625 638 640 673 687 766 780 785 845 851 879 914 928 935 941 944 979 988 995 997 1000 1004 1009 1012 1016 1021 1028 1045 1110 1120 1177 1180 1194 1250 1263 1273 1327 1333 1335 1339 1341 1347 1353 1356 1373 1380 1397 1401 1406 1411 1411 1414 1417 1418 1418 1426 1437 1463 1494 1517 2777 2896 2907 2909 2924 2927 2950 2953 2966 2975 2981 2998 3006 3006 3008 3023 3023 3028 3055 3057 3110 3389"}}, "notes": ["Ir(acac)3* is taken as it lands from the gas, with no full bond from its Ir to the slab. A form with one may be much lower, and may be the one in which it lands on another face.", "Whatever has over nine atoms other than H is in a wider cell than the rest. Each energy is taken against its own cell's clean slab."], "run_times": ["a search for a fragment's poses with the learned potential PET-MAD (168 atoms): 1,965 s on 16 vCPUs (AMD EPYC).", "a search for a step's saddles with the learned potential PET-MAD (169 atoms): 6,770 s on 16 vCPUs (Intel Xeon).", "rev-vdW-DF2 search for a saddle and its ends in our DFT code, with the learned potential PET-MAD choosing the steps (169 atoms): 40,866 s on 16 vCPUs (Intel Xeon).", "rev-vdW-DF2 relaxation of a slab in our DFT code (125 atoms): 186 s on 16 vCPUs (Intel Xeon).", "a run of our DFT code that needed more memory (125 atoms): 231 s on 16 vCPUs (AMD EPYC).", "rev-vdW-DF2 single point on a slab in our DFT code, with a search for lower electronic states, 2 runs (125 to 169 atoms): 959 to 1,259 s each on 32 vCPUs (AMD EPYC, Intel Xeon).", "r²SCAN+rVV10 single point on a slab in our DFT code, with a search for lower electronic states (125 atoms): 1,051 s on 16 vCPUs (Intel Xeon).", "optB88-vdW single point on a slab in our DFT code, with a search for lower electronic states (125 atoms): 213 s on 16 vCPUs (AMD EPYC).", "RPBE single point on a slab in our DFT code, with a search for lower electronic states (125 atoms): 152 s on 16 vCPUs (AMD EPYC).", "rev-vdW-DF2 single point on a slab in our DFT code, with a search for lower electronic states (125 atoms): 294 s on 16 vCPUs (Intel Xeon).", "searches for saddles and their ends with a learned potential, and not DFT (169 atoms): 46 s on one shared H100.", "r²SCAN+rVV10 single point on a slab in our DFT code, with a search for lower electronic states (169 atoms): 2,498 s on 32 vCPUs (Intel Xeon).", "optB88-vdW single point on a slab in our DFT code, with a search for lower electronic states (169 atoms): 1,158 s on 32 vCPUs (Intel Xeon).", "RPBE single point on a slab in our DFT code, with a search for lower electronic states (169 atoms): 277 s on 32 vCPUs (AMD EPYC).", "rev-vdW-DF2 force constants of an adsorbate by finite differences in our DFT code, 8 runs (169 atoms): 3,095 to 10,492 s each on 16 vCPUs (AMD EPYC, Intel Xeon)."]}